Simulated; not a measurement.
{"formula": "IrSbS4", "space_group": "C2/m", "property": "lattice thermal conductivity", "of": {"temperature_K": 300}, "method": {"name": "the phonons' Boltzmann equation with three-phonon, four-phonon and isotope scattering, and wave-like tunnelling between branches, on forces from r²SCAN+rVV10", "program": "The DFT code, phono3py 4.13 and FourPhonon 1.3, with our own scripts for the force constants", "known_error": "In our test of r²SCAN+rVV10 near 300 K on 14 crystals of layers or chains, and none of molecules, it was typically a factor of 1.4 from the measured value, and mostly too high."}, "notes": ["The conductivity is a mean over directions, for the perfect lattice as it is at 0 K, whether or not that survives to this temperature.", "The force constants were fitted to the forces in 244 randomly displaced supercells, with Born charges found by perturbation theory with r²SCAN.", "Across weak bonds the value is the least sure: in three layered crystals, other random supercells moved it by 11 to 24%, and the ratio of the best direction to the worst by up to 37%.", "The strongest bonds set the cubic forces' share, which says little of a loosely held atom.", "The carriers' medians are weighted by the heat that each mode carries, and that of the free path needn't be the product of the other two. These medians follow whichever modes still carry the heat, so more scattering can raise them.", "The carriers' speed along a direction is only its part that way, and the figures that name no direction are of the mean.", "Branches are counted from the lowest at each wavevector.", "The phonons' mesh has 2,090 wavevectors, and a listed mode's share of the heat is that of all its equivalent wavevectors together. The modes nearest Γ also stand for the longer waves that the mesh misses, so their shares, and those of the lowest frequencies, depend on the mesh.", "The grains' walls are taken to scatter every phonon. The values by axis within one grain include tunnelling.", "The crystal is taken as perfectly ordered, and any mixing of its elements on one kind of site, as in a solid solution, would usually lower the conductivity, and greatly if their masses differ widely.", "An element's sites are numbered in the order in which the structure lists them.", "Wavevectors q are in the reciprocal axes of the conventional cell.", "The values leave out spin–orbit coupling.", "The remaining notes are on the crystal's structure and ground state.", "The gap in r²SCAN+rVV10 is typically 20 to 30% too narrow, by our tests."], "values": {"conductivity_W_per_m_K": 30, "conductivity_by_axis_W_per_m_K": {"a": 11, "b": 43, "c": 44}, "principal_conductivities_W_per_m_K": [2.0, 43, 44], "isotopically_pure_conductivity_W_per_m_K": 30, "conductivity_in_100_nm_grains_W_per_m_K": 14, "conductivity_by_axis_within_one_100_nm_grain_W_per_m_K": {"a": 4.9, "b": 21, "c": 20}, "frequency_below_which_heat_is_carried_in_100_nm_grains_cm-1": {"50%": 90, "90%": 153}, "percent_of_heat_by_the_lowest_three_branches_in_100_nm_grains": 65, "lattice_thermal_diffusivity_mm2_per_s": 17, "isochoric_heat_capacity_MJ_per_m3_K": 1.76, "heat_carriers": {"median_free_path_nm": 93, "median_speed_km_per_s": 3.1, "median_lifetime_ps": 27, "percent_of_heat_capacity_that_carries_half_the_heat": 3.2}, "heat_carriers_along_the_best_direction": {"median_speed_km_per_s": 2.6, "median_lifetime_ps": 28, "percent_of_heat_capacity_that_carries_half_the_heat": 2.0}, "heat_carriers_along_the_worst_direction": {"median_speed_km_per_s": 1.1, "median_lifetime_ps": 100, "percent_of_heat_capacity_that_carries_half_the_heat": 0.14}, "frequency_below_which_heat_is_carried_cm-1": {"50%": 71, "90%": 134}, "percent_of_heat_by_frequency_cm-1": {"0 to 20": 5, "20 to 40": 21, "40 to 60": 14, "60 to 80": 15, "80 to 100": 14, "100 to 120": 13, "120 to 140": 8, "140 to 160": 5, "over 160": 4}, "percent_of_heat_by_branch": {"1": 12, "2": 25, "3": 38, "4": 14, "5": 8, "6": 1, "7 to 18": 1}, "modes_that_carry_the_most_heat": [{"branch": 3, "at": "q = (0, 0, 1/11)", "equivalent_wavevectors": 2, "frequency_cm-1": 28, "speed_km_per_s": 5.6, "lifetime_ps": 320, "percent_of_heat": 2.2}, {"branch": 3, "at": "q = (0, 1/19, 0)", "equivalent_wavevectors": 2, "frequency_cm-1": 27, "speed_km_per_s": 5.6, "lifetime_ps": 300, "percent_of_heat": 1.9}, {"branch": 3, "at": "q = (1/5, 1/19, 0)", "equivalent_wavevectors": 4, "frequency_cm-1": 29, "speed_km_per_s": 5.2, "lifetime_ps": 140, "percent_of_heat": 1.4}, {"branch": 2, "at": "q = (0, 1/19, 1/11)", "equivalent_wavevectors": 4, "frequency_cm-1": 24, "speed_km_per_s": 3.5, "lifetime_ps": 290, "percent_of_heat": 1.3}, {"branch": 3, "at": "q = (1/5, 1/19, −1/11)", "equivalent_wavevectors": 4, "frequency_cm-1": 39, "speed_km_per_s": 5.5, "lifetime_ps": 110, "percent_of_heat": 1.2}, {"branch": 3, "at": "q = (1/5, 0, −1/11)", "equivalent_wavevectors": 2, "frequency_cm-1": 29, "speed_km_per_s": 5.5, "lifetime_ps": 170, "percent_of_heat": 1.2}, {"branch": 2, "at": "q = (1/5, 0, −1/11)", "equivalent_wavevectors": 2, "frequency_cm-1": 17, "speed_km_per_s": 3.3, "lifetime_ps": 420, "percent_of_heat": 1.1}, {"branch": 3, "at": "q = (0, 1/19, 1/11)", "equivalent_wavevectors": 4, "frequency_cm-1": 39, "speed_km_per_s": 5.5, "lifetime_ps": 84, "percent_of_heat": 0.9}], "heat_capacity_weighted_anharmonic_linewidth_percent_of_frequency": 0.54, "cubic_forces_at_classical_thermal_displacements_percent_of_harmonic": 13, "four_phonon_percent_of_heat_carrying_phonons_scattering": 4, "tunnelling_percent_of_conductivity": 0}, "structure": {"cell": {"a": 12.655, "b": 3.603, "c": 6.203, "beta": 117.77}, "sites": [["Ir", "2a", 0, 0, 0], ["Sb", "2d", 0, 0.5, 0.5], ["S", "4i", 0.1238, 0, 0.8083], ["S", "4i", 0.3874, 0, 0.7421]], "relaxed_in": "r²SCAN+rVV10", "starting_structure": "a calculated one from the Alexandria database"}, "ground_state": {"method": "r²SCAN+rVV10", "program": "dft", "energy_above_hull_meV_per_atom": 0, "magnetic_order": "none"}, "notes_on_the_results": {"notes": ["The direction of the lowest principal value lies 1° from the normal to b and c.", "The conductivity would be 5% higher without four-phonon scattering, and 11% lower in the relaxation-time approximation.", "Our own correction for the longest sound waves, which phono3py's mesh samples poorly, gives 7% of the conductivity.", "By the fitted force constants, the lowest optical mode at Γ is 108 cm⁻¹, with 47% of its kinetic energy on Sb, 32% on Ir and 21% on S (12% on S1); and the lowest mode of the waves that double the cell, at the zone-boundary point q = (1, 0, 0), is 28 cm⁻¹, moving the atoms mostly along b, with 44% of its kinetic energy on Ir, 31% on Sb and 26% on S (13% on S2 and 13% on S1). Under 40 cm⁻¹ the fit can be off by tens of cm⁻¹, and can hide a weak instability. A mode can be low because its atoms are heavy, so these shares needn't show which atom is held most loosely.", "A separate calculation of its harmonic spectrum, by frozen waves, found no imaginary mode at its own wavevectors."]}, "run_times": {"this_property": ["Drawing of randomly displaced supercells: 2 s on 4 vCPUs (Intel Xeon).", "r²SCAN+rVV10 single point, 128 runs: from 10 s (18 atoms, 12 k-points) to 23 s (24 atoms, 15 k-points) on 4 vCPUs (AMD EPYC), summing to 33 min.", "r²SCAN+rVV10 single point, 120 runs: from 7 s (24 atoms, 18 k-points) to 15 s (30 atoms, 32 k-points) on 16 vCPUs (AMD EPYC), summing to 19 min.", "r²SCAN DFPT permittivity and Born charges with their ground state (6 atoms, 200 k-points, further k-points of its own for the field's response): 26 s on 16 vCPUs (AMD EPYC).", "phono3py and FourPhonon, phonon Boltzmann transport with three-phonon scattering and randomly sampled four-phonon processes, after a fit of force constants to given forces (6 atoms, 2,090 three-phonon q-points): 4.6 min on 16 vCPUs (Intel Xeon).", "Together these used 8.7 vCPU-hours."]}}